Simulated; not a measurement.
{"formula": "Fe3NiRh4", "space_group": "Pmmm", "property": "plasma frequency and Fermi velocity", "method": {"name": "r²SCAN", "program": "The DFT code and BoltzTraP2 26.3.1", "known_error": "In our tests on 28 metals, its plasma frequencies missed the measured ones by 13% in the median and were mostly too high, most of all in the magnets Fe and FeSn, at 1.7 and 2.6 times the measured."}, "notes": ["BoltzTraP2 interpolated the bands from 336 irreducible k-points. The sums over the Fermi surface are at 300 K, without spin–orbit coupling. The plasma frequency is Drude's, unscreened. All electrons are taken to have one mean free path λ, which isn't calculated. Correlations that make electrons heavier are left out.", "These are the figures of the magnetic order that is given, and can change much with that order.", "The remaining notes are on the crystal's structure and ground state.", "r²SCAN puts the magnetic metals Cr, Fe and Co too low in energy beside many of their compounds, so one that has been made can seem unstable, most of all where that element is among its competing phases.", "r²SCAN can give a metal moments that are too large, or that the real one lacks, and can choose the wrong order."], "caution": "The crystal's structure or ground state is in some doubt; see the notes after the results.", "values": {"plasma_frequency_eV": 5.03, "rms_fermi_velocity_1e5_m_per_s": 4.44, "resistivity_times_mean_free_path_1e-16_ohm_m2": 12.9, "lowest_plasma_frequency_eV": 4.74, "highest_plasma_frequency_eV": 5.23, "resistivity_times_mean_free_path_along_best_axis_1e-16_ohm_m2": 11.5, "resistivity_times_mean_free_path_along_worst_axis_1e-16_ohm_m2": 14.5, "spin_polarisation_of_current_percent": 67}, "structure": {"cell": {"a": 3.013, "b": 4.191, "c": 8.358}, "sites": [["Fe", "1a", 0, 0, 0], ["Fe", "2r", 0, 0.5, 0.2571], ["Ni", "1c", 0, 0, 0.5], ["Rh", "1f", 0.5, 0.5, 0], ["Rh", "1h", 0.5, 0.5, 0.5], ["Rh", "2s", 0.5, 0, 0.2478]], "relaxed_in": "r²SCAN", "starting_structure": "a calculated one from the Alexandria database"}, "ground_state": {"method": "r²SCAN", "program": "dft", "energy_above_hull_meV_per_atom": 11, "magnetic_order": "ferromagnetic"}, "notes_on_the_results": {"notes": ["The plasma frequency is 5.23 eV along a, 5.10 along c and 4.74 along b, with a root mean square of 5.03.", "The resistivity times λ is 11.5 × 10⁻¹⁶ Ω m² along a, 13.2 along c and 14.5 along b, with a harmonic mean of 12.9.", "The mean plasma frequency is 4.59 eV for the majority spin and 2.05 eV for the minority spin, which add in squares. In these sums the two spins have 0.08 and 0.57 states per eV and atom, with root-mean-square velocities of 11.3 and 1.94 × 10⁵ m/s. With one relaxation time, the current's spin polarisation is 67%, in favour of the majority spin.", "The remaining notes are on the crystal's structure and ground state.", "The ground state leaves out spin–orbit coupling, which is strong on Rh, and can change or remove the moments, and with them the order and any gap."]}, "run_times": {"this_property": ["r²SCAN single point with band energies, 3 runs (8 atoms, 800 k-points, spin-polarised): from 14 s (bands at 130 k-points) to 24 s (bands at 320 k-points) on 16 vCPUs (AMD EPYC), summing to 55 s.", "BoltzTraP2, band interpolation and Boltzmann transport, 2 runs (8 atoms, 20 bands): 58 s (336 irreducible k-points) and 68 s (130 irreducible k-points) on 4 vCPUs (AMD EPYC).", "Together these used 23 vCPU-minutes."]}}